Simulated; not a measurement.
{"formula": "V3WMn2", "space_group": "P4/mmm", "property": "electric field gradients and quadrupole couplings", "method": {"name": "r²SCAN", "program": "dft", "known_error": "In our tests on 74 crystals, none a known magnet or with a U, 83 quadrupole couplings lay typically 10% from the measured ones, but small ones can be far off, and in four salts with nearly degenerate d orbitals Fe's Mössbauer splittings were mostly 1.6 to 3 times too large."}, "notes": ["The gradients are for atoms at rest. Vzz is the tensor's principal value of largest size. A coupling is the size of eQVzz/h, for the isotope's tabulated quadrupole moment Q (Stone, IAEA, INDC(NDS)-0833, 2021). A site's number counts its element's sites in the structure's order.", "Spin–orbit coupling is left out, which can move the gradients at and beside W. In our tests it moved some heavy elements' by next to nothing, and Bi's in Bi₂Se₃ by over half.", "We haven't compared a gradient at W with measurement, so the known error doesn't cover it.", "The gradients are those of the magnetic state, whose order, uneven filling of the orbitals or slight distortion can give a site a gradient or an asymmetry that the structure's symmetry forbids. Where it makes a site's atoms differ, the largest is given. An NQR line leaves out the hyperfine field of that order, which would split it.", "The remaining notes are on the crystal's structure and ground state.", "r²SCAN can give a metal moments that are too large, or that the real one lacks, and can choose the wrong order.", "r²SCAN's large moments on V made several metals' volumes over 5% too large in our tests."], "caution": "Some of these results are doubtful; see the notes after them.", "structure": {"cell": {"a": 3.019, "c": 9.024}, "sites": [["V", "1a", 0, 0, 0], ["V", "2g", 0, 0, 0.3296], ["W", "1d", 0.5, 0.5, 0.5], ["Mn", "2h", 0.5, 0.5, 0.1615]], "relaxed_in": "r²SCAN", "starting_structure": "a calculated one from the Alexandria database"}, "values": {"sites": {"V1": {"Vzz_1e21_V_per_m2": 0.24, "asymmetry": 0.0, "Vzz_axis": "along c", "isotope": "51V", "quadrupole_coupling_size_MHz": 0.296, "highest_NQR_line_MHz": 0.063}, "V2": {"Vzz_1e21_V_per_m2": 0.04}, "W": {"Vzz_1e21_V_per_m2": 16.0, "asymmetry": 0.0}, "Mn": {"Vzz_1e21_V_per_m2": -1.56, "asymmetry": 0.0, "isotope": "55Mn", "quadrupole_coupling_size_MHz": 12.4, "highest_NQR_line_MHz": 3.73}}}, "ground_state": {"method": "r²SCAN", "program": "dft", "energy_above_hull_meV_per_atom": 30, "magnetic_order": "antiferromagnetic"}, "notes_on_the_results": {"notes": ["At V1, a coarser mesh of k-points changes the gradient by 25%.", "At V2, a coarser mesh of k-points changes the gradient by 33%.", "By Löwdin's projections, V1's d orbitals hold 3.93 electrons, and dxy + dx²−y² − (dxz + dyz)/2 − dz² is 0.00, with z along the axis of Vzz; V2's d orbitals hold 3.96 electrons, and dxy + dx²−y² − (dxz + dyz)/2 − dz² is 0.00, with z along the axis of Vzz. These counts move charge from anions to cations, so they compare only between sites with like neighbours, and to about 0.03 electron. A positive imbalance makes Vzz more positive, but uneven p orbitals, which aren't counted, often outweigh it.", "At W and Mn, a coarser mesh of k-points may change the gradient by up to a quarter, or by 0.04 × 10²¹ V/m² where it is small.", "At V2 the asymmetry comes out as 0.00, with Vzz along c, and 51V's coupling and highest NQR line as 0.047 and 0.01 MHz. Only Vzz is given as a value, and it shows only that the gradient is near zero, since in a metal so small a one may be mostly the k-mesh's noise."]}, "run_times": {"this_property": ["r²SCAN single point with electric field gradients, 2 runs (12 atoms, spin-polarised): 40 s (512 k-points) and 65 s (1,156 k-points) on 16 vCPUs (AMD EPYC).", "r²SCAN single point (12 atoms, 512 k-points, spin-polarised): 38 s on 16 vCPUs (AMD EPYC).", "Together these used 38 vCPU-minutes."]}}